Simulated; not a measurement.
{"formula": "K2Te3", "space_group": "Pnma", "property": "self-trapping of a carrier as a small polaron", "of": {"carrier": "electron"}, "method": {"name": "r²SCAN+rVV10 supercell at one k-point, searched from several distortions in PBEsol, with the carrier's self-interaction avoided by taking its energy from an orbital of the distorted, neutral cell and its forces from a run with a twentieth of it, and corrected for the cell's size", "program": "VASP 6.6.1, with our DFT code for the permittivities, and pydefect 0.10.1 for the correction", "known_error": "In 34 cases in oxides and halides, of which only three were free holes, it agreed with measurement on whether a carrier traps itself."}, "notes": ["A starting distortion around a single atom was calculated for K, and for no other element.", "The values leave out spin–orbit coupling.", "The remaining notes are on the crystal's structure and ground state.", "Without spin–orbit coupling, a narrow gap in r²SCAN+rVV10 of a compound of Sb, Te, Hg or Tl can be too wide as well as too narrow."], "caution": "The crystal's structure or ground state is in some doubt; see the notes after the results.", "structure": {"cell": {"a": 15.983, "b": 10.077, "c": 4.569}, "sites": [["K", "8d", 0.1232, 0.0296, 0.2199], ["Te", "4c", 0.0169, 0.25, 0.696], ["Te", "4c", 0.2392, 0.25, 0.7915], ["Te", "4c", 0.3767, 0.25, 0.1882]], "relaxed_in": "r²SCAN+rVV10", "starting_structure": "a measured one from the Crystallography Open Database"}, "values": {"trapping_energy_eV": 0.0}, "ground_state": {"method": "r²SCAN+rVV10", "program": "our DFT code", "energy_above_hull_meV_per_atom": 0, "magnetic_order": "none"}, "notes_on_the_results": {"notes": ["The supercell has 60 atoms, and its images lie 10.1 Å apart. In that cell, at one mean-value k-point, away from Γ, VASP relaxed two starting distortions with PBEsol, and then with r²SCAN+rVV10 the lowest that stayed localised and the likeliest that didn't. In r²SCAN+rVV10, at that k-point, the undistorted cell's lowest empty orbital is 95% on Te, counting only what lies within spheres about the atoms, which would miss much of it if it is s-like. The electron's level is the energy of the lowest empty orbital of the distorted, neutral cell.", "A localised electron is only metastable, and costs 0.02 eV more than a free one at the conduction-band bottom. So the trapping energy is given as 0, though that cost is within this method's error. Its level lies 0.34 eV below that edge, and the distortion costs 0.36 eV.", "The carrier is shared by two Te, which close from 8.93 to 8.73 Å and hold 23% and 20% of its orbital. Another bond of 2.86 Å, between two Te, lengthens by 0.20 Å.", "These energies already include pydefect's correction for the cell's small size, mostly for the ions' polarisation beyond it. It lowers the electron's energy by 0.08 eV and deepens its level by 0.15 eV, but those parts depend on the supercell, and only the totals belong to the crystal. The correction uses a high-frequency permittivity of 3.6 to 12.8 by axis, and a static permittivity of 5 to 20 by axis.", "The remaining notes are on the crystal's structure and ground state.", "Learned potentials relaxed some other structures of this formula and put them higher, and DFT didn't calculate them, so one may still be lower."]}, "run_times": {"this_property": ["Our DFT code, r²SCAN single point, 2 runs (20 atoms): 26 s (60 k-points) and 32 s (16 k-points) on 4 vCPUs.", "Our DFT code, r²SCAN single point with band energies, 2 runs (20 atoms, 36 k-points): 34 s (bands at 26 k-points) and 93 s (bands at 73 k-points) on 4 vCPUs (Intel Xeon 6975P-C).", "Our DFT code, r²SCAN DFPT Γ-point phonons, permittivity and Born charges with their ground state (20 atoms, 36 k-points, 312-point k-mesh for the density and further k-points of its own for the field's response): 23 s on one H100 GPU.", "pydefect, finite-size charge corrections, 4 runs: 4 to 8 s each on 4 vCPUs (AMD EPYC), summing to 23 s."]}}